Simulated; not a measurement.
{"formula": "CrRhO4", "space_group": "I4_1md", "property": "orbital make-up of the electronic states", "method": {"name": "r²SCAN+U (U = 1 eV on Cr), with Löwdin's projections of the states", "program": "our DFT code", "known_error": "In our tests on eleven compounds of Cr to Ni, VASP's U, which acts on other orbitals than our DFT code's, gave the d states 1 to 9 points more of the valence edge, in one made the lowest empty state another band's, and moved the d states' centre up by up to 0.4 eV and the anion's p down by up to 0.6 in the five where those were compared, while another choice of orbitals often changes a share by 10 to 60% of itself."}, "notes": ["Our DFT code projects the states on free atoms' orbitals, made orthogonal by Löwdin's method, and our own script averages over energy, so counts and shares are approximate.", "A shell's centre is the mean energy of the middle 80% of its filled states, over all its element's atoms, and its marks are the means around their 10% and 90% points. Its count includes its share of the bonds, so a formally empty shell has one too.", "What a shell has below the lowest energy that is counted, as in the 2s bands of N, O and F, is left out, so its count can be short.", "Energies are from the Fermi level, and states are counted down to −12 eV. A shell may have gaps between its marks, so its centre is a mean and needn't be a level. Weight in a distant band can pull a mark far out, and the centre too.", "The U lowers the filled states of the shell that it acts on and raises the empty ones, so these figures depend on its size.", "Densities of states are of both spins, and are converged to about 5%, except beside narrow peaks and in dips. Those at the Fermi level are averaged over about 0.1 eV, so beside a steep edge they take in its tail.", "The rest of the states lies in shells that aren't named, such as most elements' outer s, or in no orbital, as between the atoms. Most metals' empty p shells aren't projected on, so their neighbours' counts and shares take in part of that weight.", "The remaining notes are on the crystal's structure and ground state.", "r²SCAN+U can choose the wrong magnetic order, or give one to a crystal that really has none."], "caution": "The crystal's structure or ground state is in some doubt; see the notes after the results.", "values": {"filled_shells": {"Cr 3d": {"electrons_per_atom": 4.0, "centre_eV": -3.26, "lower_mark_eV": -6.3, "upper_mark_eV": -0.8}, "Rh 4d": {"electrons_per_atom": 6.9, "centre_eV": -3.45, "lower_mark_eV": -6.9, "upper_mark_eV": -0.6}, "O 2p": {"electrons_per_atom": 4.8, "centre_eV": -4.03, "lower_mark_eV": -6.7, "upper_mark_eV": -1.1}}, "states_at_the_fermi_level_per_eV_per_atom": 0.15, "mean_states_per_eV_per_atom_in_ranges_from_the_fermi_level": {"−1.5 to 0 eV": 0.7, "−0.3 to 0 eV": 0.24, "0 to 0.3 eV": 0.16, "0 to 1.5 eV": 0.22}, "shares_at_the_fermi_level_percent": {"O 2p": 48, "Rh 4d": 27, "Cr 3d": 22, "the rest": 3}, "states_at_the_fermi_level_per_eV_per_atom_of_its_element": {"Cr 3d": 0.21, "Rh 4d": 0.25, "O 2p": 0.11}}, "structure": {"cell": {"a": 6.315, "c": 6.009}, "sites": [["Cr", "4a", 0, 0, 0], ["Rh", "4a", 0, 0, 0.4958], ["O", "8b", 0, 0.1935, 0.7538], ["O", "8b", 0, 0.1976, 0.242]], "relaxed_in": "r²SCAN+U (U = 1 eV on Cr)", "starting_structure": "a calculated one from the Alexandria database"}, "ground_state": {"method": "r²SCAN+U", "program": "our DFT code", "energy_above_hull_meV_per_atom": 1, "magnetic_order": "ferrimagnetic"}, "notes_on_the_results": {"notes": ["Within 1.5 eV of the Fermi level the density of states, per eV and atom and averaged over about 0.1 eV, is highest (0.93) at −0.95 eV. It stays above half of that from −1.78 to −0.28 eV, which reaches beyond those 1.5 eV. Within 1.5 eV of the Fermi level it is lowest (0.017) at the upper end of that range.", "The remaining notes are on the crystal's structure and ground state.", "The electrons with a U may settle in several states, and this is the lowest that a search found in this cell.", "The crystal comes out as a metal with its U, which suits insulators: a U favours moments, and an order of charges or orbitals that would open a gap can be missed.", "The ground state leaves out spin–orbit coupling, which is strong on Rh, and can change or remove the moments, and with them the order and any gap."]}, "run_times": {"this_property": ["Our DFT code, r²SCAN+U single point with density of states (12 atoms, 8×8×8 k-mesh, 15×15×15 k-mesh for the density of states, spin-polarised): 2.5 min on 16 vCPUs (Intel Xeon)."]}}